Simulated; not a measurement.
{"formula": "RbSrPO4", "space_group": "Pnma", "property": "electronic permittivity and Born charges", "method": {"name": "HSE06 perturbation theory, with the ions held, on the structure from r²SCAN", "program": "dft", "known_error": "In our tests of HSE06 on 19 crystals without moments, the electronic permittivity was typically 2% from the measured one, and at worst 35% too low."}, "notes": ["The indices and the reflectance, at normal incidence, hold well below the gap and above the vibrations, and the polarisability is by Clausius and Mossotti's relation. A single permittivity is a mean over directions, and the single index and the reflectance follow from the mean electronic permittivity. The principal indices are listed lowest first, and the birefringence is their spread.", "Tensors have x along a and y in the plane of a and b, and a Born tensor is that of the atom at its site's listed position, with a row for each direction of the field. An element's sites are numbered in the structure's order.", "The remaining notes are on the crystal's structure and ground state.", "The gap in r²SCAN is typically 20 to 30% too narrow, by our tests."], "caution": "Some of these results are doubtful; see the notes after them.", "structure": {"cell": {"a": 7.519, "b": 5.612, "c": 9.753}, "sites": [["Rb", "4c", 0.1499, 0.25, 0.0862], ["Sr", "4c", -0.0002, 0.25, 0.6947], ["P", "4c", 0.2233, 0.25, 0.4164], ["O", "4c", 0.0187, 0.25, 0.4238], ["O", "4c", 0.2989, 0.25, 0.5647], ["O", "8d", 0.2139, 0.5232, 0.8397]], "relaxed_in": "r²SCAN", "starting_structure": "a calculated one from the Materials Cloud three-dimensional crystals database, as copied in the data set Massive Atomic Diversity"}, "values": {"electronic_permittivity": 2.69, "refractive_index": 1.64, "principal_refractive_indices": [1.637, 1.639, 1.641], "birefringence": 0.003, "reflectance_below_the_gap": 0.059, "electronic_polarisability_Å3_per_formula_unit": 8.84, "electronic_permittivity_tensor": [[2.69, 0, 0], [0, 2.68, 0], [0, 0, 2.69]], "born_charges_e": [{"site": "Rb", "mean": 1.25, "tensor": [[1.3, 0, 0], [0, 1.24, 0], [0.03, 0, 1.21]]}, {"site": "Sr", "mean": 2.58, "tensor": [[2.56, 0, -0.02], [0, 2.55, 0], [0.03, 0, 2.63]]}, {"site": "P", "mean": 3.21, "tensor": [[3.09, 0, -0.03], [0, 3.31, 0], [-0.06, 0, 3.24]]}, {"site": "O1", "mean": -1.69, "tensor": [[-2.27, 0, 0.11], [0, -1.37, 0], [0.11, 0, -1.45]]}, {"site": "O2", "mean": -1.78, "tensor": [[-1.59, 0, -0.32], [0, -1.38, 0], [-0.28, 0, -2.35]]}, {"site": "O3", "mean": -1.79, "tensor": [[-1.55, -0.25, -0.19], [-0.26, -2.18, -0.49], [-0.17, -0.5, -1.64]]}]}, "ground_state": {"method": "r²SCAN", "program": "dft", "energy_above_hull_meV_per_atom": 0, "magnetic_order": "none"}, "notes_on_the_results": {"notes": ["The structure's stability wasn't tested in HSE06. In r²SCAN a vibration at Γ is imaginary, at 53i cm⁻¹.", "The remaining notes are on the crystal's structure and ground state.", "Learned potentials relaxed some other structures of this formula and put them higher, and DFT didn't calculate them, so one may still be lower."]}, "run_times": {"this_property": ["HSE06 single point (28 atoms, 8 k-points): 18 s on 16 vCPUs (AMD EPYC).", "HSE06 DFPT permittivity and Born charges with their ground state (28 atoms, 8 k-points, further k-points of its own for the field's response): 72 s on 16 vCPUs (AMD EPYC).", "Together these used 24 vCPU-minutes."]}}